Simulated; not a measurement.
{"formula": "C5H10ClN3", "space_group": "P2_1/c", "property": "relaxed structure and formation energy", "method": {"name": "r²SCAN+rVV10", "program": "dft", "known_error": "On molecular and organic crystals with hydrogen in our tests, none with a Hubbard U, it put 14 formation energies 0.1 eV per atom below their measured enthalpies, and made volumes 5% too small, on average. Its competing phases and elements may have used any of our builds. Put on one zero, their energies agreed within 0.13 meV per atom in nine of ten, but about one magnetic run in fifty ended in another state."}, "notes": ["The hull is built from a list of measured and predicted phases of these elements, in the same method. Most of those were relaxed by a learned potential and then loosely by DFT, which in a few left the potential's cell as it was.", "The formation energy leaves out zero-point energy, which matters with so much hydrogen, and in our tests those of compounds rich in N–H bonds lay 0.06 to 0.19 eV per atom below their measured enthalpies.", "The cohesive energy is relative to free atoms, and not to free molecules.", "An organic compound can lie far above the hull and still keep, since its bonds change only over high barriers.", "The groups are judged by their atoms' distances, and leave out bonds to metals.", "A label such as C1 counts that element's sites, in the structure's order.", "The formation energy is relative to graphite, H₂ molecules, N₂ molecules and Cl₂ molecules.", "Our list of phases has no other structure of this formula, so none was compared.", "In a crystal of molecules, the gap in r²SCAN+rVV10 was typically 35 to 45% narrower than by G₀W₀ in our tests."], "values": {"formation_energy_eV_per_atom": -0.25, "energy_above_hull_meV_per_atom": 127, "cohesive_energy_eV_per_atom": 4.33, "band_gap_eV": 4.66, "gap_is_direct": false, "least_direct_gap_eV": 5.06, "density_g_per_cm3": 1.4, "volume_Å3_per_atom": 9.22, "magnetic_order": "none", "covalent_groups_of_non_metals_per_formula_unit": {"C5H10N3": 1}, "dimensions_of_bonding": 0, "is_polar": false, "nearest_neighbours_Å": {"H–N": 1.03, "C–H": 1.08, "C–N": 1.33, "C–C": 1.37, "H–Cl": 2.13}, "neighbours": {"C1": "2 C at 1.37 and 1.49 Å and 1 N at 1.38 Å", "C2": "2 H at 1.09 Å (109° apart), 1 N at 1.48 Å and 1 C at 1.52 Å (N–C–C 111°)", "C3": "2 H at 1.09 Å (107° apart) and 2 C at 1.49 and 1.52 Å (C–C–C 111°)", "C4": "1 H at 1.08 Å, 1 N at 1.37 Å and 1 C at 1.37 Å (N–C–C 106°)", "C5": "1 H at 1.08 Å and 2 N at 1.33 and 1.34 Å (N–C–N 111°)", "H1, H4, H5, H7, H8 and H10": "1 C at 1.08 to 1.09 Å", "H2 and H9": "1 N at 1.03 to 1.04 Å, facing 1 Cl at 2.13 to 2.15 Å (N–H···Cl 159 to 171°)", "H3": "1 N at 1.05 Å, facing 1 N at 1.78 Å (N–H···N 169°)", "H6": "1 N at 1.03 Å, facing 1 Cl at 2.26 Å (N–H···Cl 158°)", "N1": "3 H (1 at 1.03, 1 at 1.04 and 1 at 1.05 Å) and 1 C at 1.48 Å", "N2": "2 C at 1.33 and 1.38 Å (106° apart)", "N3": "1 H at 1.03 Å and 2 C at 1.34 and 1.37 Å (C–N–C 108°)", "Cl": "2 H at 2.13 and 2.15 Å (94° apart)"}, "lowest_mixture_of_other_formulas": [{"formula": "NH3", "space_group": "P2_13", "share_of_atoms": 0.421, "formation_energy_eV_per_atom": -0.365, "structure_is_from": "the Materials Project"}, {"formula": "NH4Cl", "space_group": "P-43m", "share_of_atoms": 0.316, "formation_energy_eV_per_atom": -0.706, "structure_is_from": "the Materials Project"}, {"formula": "C", "share_of_atoms": 0.263}], "energy_above_that_mixture_meV_per_atom": 127}, "measured": ["The calculation began from the structure of COD 2240558 (doi:10.1107/S2056989015006866).", "Measured: volume 9.56 Å³/atom (150 K, diffraction)."], "structure": {"cell": {"a": 4.503, "b": 9.112, "c": 17.648, "beta": 104.69}, "sites": [["C", "4e", 0.0627, 0.0507, 0.359], ["C", "4e", 0.1022, 0.2277, 0.4682], ["C", "4e", 0.11, 0.6303, 0.0921], ["C", "4e", 0.1179, 0.0932, 0.2892], ["C", "4e", 0.3438, 0.6175, 0.8258], ["H", "4e", 0.0445, 0.1877, 0.2526], ["H", "4e", 0.0795, 0.129, 0.0574], ["H", "4e", 0.1487, 0.7222, 0.9464], ["H", "4e", 0.2033, 0.1868, 0.9393], ["H", "4e", 0.226, 0.5515, 0.0626], ["H", "4e", 0.2463, 0.6369, 0.5135], ["H", "4e", 0.2873, 0.1641, 0.506], ["H", "4e", 0.2884, 0.6988, 0.1292], ["H", "4e", 0.373, 0.5159, 0.7193], ["H", "4e", 0.4736, 0.7169, 0.8249], ["N", "4e", 0.0686, 0.6993, 0.4805], ["N", "4e", 0.2061, 0.5819, 0.8814], ["N", "4e", 0.2954, 0.5147, 0.7693], ["Cl", "4e", 0.4946, 0.0122, 0.1112]], "relaxed_in": "r²SCAN+rVV10", "before_relaxation": {"source": "a measured one from the Crystallography Open Database", "space_group": "P2_1/c", "cell": {"a": 4.584, "b": 9.161, "c": 17.777, "beta": 103.25}, "sites": [["C", "4e", 0.0633, 0.051, 0.3582], ["C", "4e", 0.0969, 0.2276, 0.4661], ["C", "4e", 0.1093, 0.6315, 0.0928], ["C", "4e", 0.1156, 0.0898, 0.2886], ["C", "4e", 0.3418, 0.6163, 0.8256], ["H", "4e", 0.0437, 0.1747, 0.2595], ["H", "4e", 0.0539, 0.1386, 0.051], ["H", "4e", 0.143, 0.7313, 0.9538], ["H", "4e", 0.1884, 0.1972, 0.9387], ["H", "4e", 0.2112, 0.5605, 0.0655], ["H", "4e", 0.2266, 0.6479, 0.5104], ["H", "4e", 0.2602, 0.1675, 0.4971], ["H", "4e", 0.2647, 0.6926, 0.1262], ["H", "4e", 0.3558, 0.519, 0.7318], ["H", "4e", 0.4593, 0.7018, 0.8259], ["N", "4e", 0.0711, 0.6998, 0.4817], ["N", "4e", 0.2069, 0.5802, 0.8816], ["N", "4e", 0.2918, 0.5171, 0.7689], ["Cl", "4e", 0.4784, 0.0146, 0.109]]}}, "notes_on_the_results": {"notes": ["DFT reaches this structure both by itself and after a learned potential has taken the relaxation's first steps. No distortion of lower symmetry was looked for, except any that an order of spins or orbitals brings, so the crystal may be unstable against one.", "The strongest bonds, judged by their lengths, form separate C₅H₁₀N₃ groups and single Cl atoms, and the shortest contact between those is H–N at 1.78 Å. That joins two of one kind of part, and not parts of different kinds. Between atoms other than H it is N–N at 2.82 Å.", "No moments survive from a start with parallel spins.", "The band gap is indirect, from the zone-boundary point k = (0.5, 0, 0) to Γ. The least direct gap lies at Γ. Here k is in the reciprocal axes of the conventional cell."]}, "run_times": {"relaxation_and_ground_state": ["The learned potential PET-MAD, first guess at the structure, which DFT may not use (76 atoms): 22 s on 4 vCPUs (Intel Xeon).", "r²SCAN+rVV10 single point, 2 runs (76 atoms, 16 k-points, spin-polarised): 14 to 22 s each on 16 vCPUs (AMD EPYC).", "r²SCAN+rVV10 relaxation, 3 runs (76 atoms): from 21 s (12 k-points, 10 steps) to 44 s (16 k-points, 13 steps) on 16 vCPUs (AMD EPYC), summing to 98 s.", "r²SCAN+rVV10 single point with band energies, 2 runs (76 atoms, 16 k-points): 16 s (bands at 39 k-points) and 19 s (bands at 27 k-points) on 16 vCPUs (AMD EPYC).", "Together these used 47 vCPU-minutes."]}}